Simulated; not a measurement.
{"formula": "Ba5(BO3)3Br", "space_group": "C222_1", "property": "piezoelectric response", "method": {"name": "r²SCAN, from the Berry phases and stresses of strained cells, the Born charges and the vibrations at Γ, at 0 K", "program": "dft", "known_error": "In our tests of r²SCAN on three crystals like wurtzite, d₃₃ was 2 to 20% from the measured one, and a soft crystal's coefficients, or those whose electrons' and atoms' parts largely cancel, can be much further off."}, "notes": ["The coefficients are the independent ones of one domain, in Voigt's notation, with x along a and y in the plane of a and b. e is for a held strain, and d for a free crystal. Both change sign in the inverted crystal.", "The remaining notes are on the crystal's structure and ground state.", "The gap in r²SCAN is typically 20 to 30% too narrow, by our tests."], "values": {"largest_longitudinal_e_C_per_m2": 0.11, "largest_longitudinal_d_pC_per_N": 3.0, "largest_shear_d_pC_per_N": 21.9, "size_of_hydrostatic_d_pC_per_N": 0.0, "largest_longitudinal_g_mV_m_per_N": 27.7, "largest_thickness_coupling_k2_percent": 0.1, "largest_shear_thickness_coupling_k2_percent": 2.4, "largest_clamped_film_e31f_C_per_m2": 0.42, "largest_harvesting_figure_GPa": 1.6, "e_C_per_m2": {"e14": 0.04, "e25": 0.4, "e36": -0.14}, "d_pC_per_N": {"d14": 1.7, "d25": 21.9, "d36": -7.9}, "elastic_constants_GPa": {"C11": 123, "C12": 42.9, "C13": 51.2, "C22": 89.3, "C23": 51.0, "C33": 90.5, "C44": 21.2, "C55": 18.2, "C66": 17.6}}, "structure": {"cell": {"a": 10.537, "b": 14.842, "c": 8.071}, "sites": [["Ba", "4a", 0.2417, 0, 0], ["Ba", "4b", 0, 0.3599, 0.25], ["Ba", "4b", 0, 0.6385, 0.25], ["Ba", "8c", 0.1394, 0.1314, 0.4334], ["B", "4a", 0.6236, 0, 0], ["B", "8c", 0.192, 0.2091, 0.0299], ["O", "4a", 0.4913, 0, 0], ["O", "8c", 0.1201, 0.1489, 0.1198], ["O", "8c", 0.1402, 0.2914, 0.9861], ["O", "8c", 0.1829, 0.3124, 0.4878], ["O", "8c", 0.186, 0.4995, 0.8494], ["Br", "4b", 0, 0.9433, 0.25]], "relaxed_in": "r²SCAN", "starting_structure": "a calculated one from the Materials Project"}, "ground_state": {"method": "r²SCAN", "program": "dft", "energy_above_hull_meV_per_atom": 0, "magnetic_order": "none"}, "notes_on_the_results": {"notes": ["The longitudinal e is largest in size along (x, y, z) = (0.58, 0.58, 0.58), at +0.11 C/m². Of that, −0.07 comes from the electrons with the atoms held, and +0.18 from the atoms' shifts, to which the vibration at 63 cm⁻¹ (75% Ba and 15% Br, by kinetic energy) gives +0.11.", "A plate's most nearly longitudinal thickness vibration has a coupling k² of up to 0.1%, with the plate's normal along (x, y, z) = (0.59, 0.59, 0.56). Along it, the static permittivity with the cell held is 12.0, and the stiffness against stretching is 91 GPa. A shear thickness vibration's k² is up to 2.4%, with the normal along (x, y, z) = (0.73, 0.68, 0.00). Its motion is along (x, y, z) = (0.00, 0.00, 1.00), with an e of 0.22 C/m² in size and a stiffness at zero field of 19.6 GPa. The static permittivity along that normal is 11.1.", "In a film that its substrate holds in the plane, the transverse coefficient e₃₁,f, which is the charge on its faces for a stretch in the plane, is up to 0.42 C/m² in size, with the film's normal along (x, y, z) = (0.26, 0.90, 0.36). With that normal, e₃₁,f is −0.42 C/m² for a stretch along (x, y, z) = (0.72, 0.06, −0.69), against +0.27 for one across that. Of the −0.42, +0.08 comes from the electrons with the atoms held, and −0.50 from the atoms' shifts, to which the vibration at 63 cm⁻¹ (75% Ba and 15% Br, by kinetic energy) gives −0.30. The harvesting figure e₃₁,f²/ε is up to 1.6 GPa, with the normal along (x, y, z) = (0.25, 0.91, 0.32), where the film's relative permittivity is 12.1.", "In size, the largest longitudinal d is 3.0 pC/N, along (x, y, z) = (0.58, 0.58, 0.58). The largest voltage coefficient g of a plate with electrodes on its faces, which is d over the free crystal's permittivity, both along its normal, is 27.7 mV m/N, along (x, y, z) = (0.61, 0.57, 0.55). The largest shear coefficient of any cut is 21.9 pC/N in size, with the field along b, and the shear in the plane normal to the field. The crystal isn't polar, so an equal pressure on all sides gives no polarisation."]}, "run_times": {"this_property": ["r²SCAN DFPT Γ-point phonons, permittivity and Born charges with their ground state (36 atoms, 3×3×3 k-mesh, further k-points of its own for the field's response): 2.5 min on 16 vCPUs (AMD EPYC).", "r²SCAN single point with Berry-phase polarisation (36 atoms, 3×3×3 k-mesh): 24 s on 4 vCPUs (AMD EPYC).", "r²SCAN single point with Berry-phase polarisation, 6 runs (36 atoms, 3×3×3 k-mesh): 9 to 17 s each on 16 vCPUs, summing to 75 s.", "Together these used 61 vCPU-minutes."]}}